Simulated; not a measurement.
{"formula": "ScMn6Si6", "space_group": "P6/mmm", "property": "magnetic ground state among collinear orders", "method": {"name": "r²SCAN", "program": "dft", "known_error": "On metals of V to Ni other than oxides and halides in our tests, it told rightly whether a magnet has a net moment or is an antiferromagnet in 82 of 96, made strong magnets' net moments 14% too large on average, and gave moments to 13 of 22 that have no magnetic order. Its competing phases and elements may have used one too. Put on one zero, their energies agreed within 0.13 meV per atom in nine of ten, but about one magnetic run in fifty ended in another state."}, "notes": ["The moments are spins alone, and a site's is that within a sphere whose radius is about 0.4 of its atom's shortest bond.", "A label such as Si2 counts that element's sites, in the structure's order.", "Plain r²SCAN's moments in the antiferromagnetic metals that we tested were about right where the measured ones are large, but 1 to 2 μB too high where those are about 2 μB or less. Plain r²SCAN also gives moments, small or large, to many metals that have no magnetic order."], "caution": "Some of these results are doubtful; see the notes after them.", "structure": {"cell": {"a": 4.992, "c": 7.818}, "sites": [["Sc", "1a", 0, 0, 0], ["Mn", "6i", 0.5, 0, 0.2502], ["Si", "2c", "1/3", "2/3", 0], ["Si", "2d", "1/3", "2/3", 0.5], ["Si", "2e", 0, 0, 0.3452]], "relaxed_in": "r²SCAN", "starting_structure": "a calculated one, made by putting other elements into a structure from the Materials Project or the Crystallography Open Database and relaxing it with the learned potential PET-OMat"}, "values": {"magnetic_order": "antiferromagnetic", "kind_of_order_is_decided_in_this_method": true, "net_moment_μB_per_formula_unit": 0.0, "site_moments_μB": {"Mn": [2.2, -2.2], "Si2": [0.12, -0.12], "Si3": [0.12, -0.12]}, "list_of_orders": [{"order": "the ground state's order (spins opposed in none of the Mn–Mn pairs at 2.49 Å and half at 3.92 Å)", "energy_meV_per_magnetic_atom": -9.8}, {"order": "parallel spins", "energy_meV_per_magnetic_atom": 0}, {"order": "spins opposed in none of the Mn–Mn pairs at 2.49 Å and all at 3.92 Å", "energy_meV_per_magnetic_atom": 49}, {"order": "spins opposed in 1/3 of the Mn–Mn pairs at 2.49 Å and 1/3 at 3.92 Å", "energy_meV_per_magnetic_atom": 108}, {"order": "spins opposed in all of the Mn–Mn pairs at 2.49 Å and all at 3.92 Å (2.4 μB on only 2/3 of the Mn)", "energy_meV_per_magnetic_atom": 149}]}, "ground_state": {"method": "r²SCAN", "program": "dft", "energy_above_hull_meV_per_atom": 2}, "notes_on_the_results": {"notes": ["By their coarse meshes of k-points, the list's energies can be several meV off.", "Spins are parallel out to 2.50 Å, and opposed in half of the Mn–Mn pairs at 3.91 Å and in none at 4.32 Å. The spins form (001) layers 3.9 Å apart, two up and two down.", "This is the lowest state found from 19 collinear starts. The list's distances and energies, per Mn, are from rougher runs with fewer k-points, on the structure relaxed from parallel spins. With the two compared states relaxed and with the full k-points, this state lies 11.5 meV per Mn below parallel spins. The list leaves out further states, from +31 up."]}}